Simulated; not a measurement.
{"subject": "A step of wet etching: the Hf–O bond of HfF₃–OSi(OH)₃, attacked in water by H₃O⁺ (hydrolysis), with 3 further water molecules", "context": "The cluster is a free molecule that stands for one site of a silicate of Hf, with no lattice to hold it. A metal starts with at most four neighbours here, fewer than it has in many solids, and so may react far more easily than its film. Its levels include its uptake of water, which is taken to be fast, so they aren't like for like with a nonmetal's. It can take up only the case's own few waters, which it shares with any second metal, so it may still have too few. The etchant is met in acid baths. Clusters and etchants are crossed systematically, so this needn't be a workable etch, and one step's rate isn't a film's etch rate.", "cluster_smiles": "O[Si](O)(O)[O:2][Hf:1]([F])([F])[F]", "etchant_smiles": "[OH3+:3]", "numbered_atoms": "1 is the centre, 2 leaves it, and 3 or an atom like it attacks. Protons on N, O, S and halogens are free to move, so the names are of the starting forms.", "total_charge": 1, "method": {"search": "A learned potential (OrbMol-v2), with a correction for the solvent that we fitted to DFT, searched at random for the complexes, intermediates and saddles, with protons passing directly or by way of the other molecules. It kept only paths on which the named etchant breaks the named bond, though a water may bind the centre too, and which leave the cluster's other bonds whole. So an attack by another of the molecules, on another bond or on a capping group may be faster. It also left out structures with a further bridge to a metal, which can be much lower. Most of that search ran on a quicker network that we taught to copy the potential, which then refined the lowest. A second search tried more of the waters on each metal, and other ways of sharing them and their protons, at the minima and saddles of the likelier paths, and a third did so again at those that then seemed to decide the barrier. DFT converged those that seemed clearly lower, and ωB97M-V chose among them. B3LYP-D4 binds each of a metal's ligands about 10 kJ/mol more weakly than ωB97M-V. That, and its liking for H₃O⁺, were then allowed for in choosing those forms, the paths and the side wells. All structures are closed shells, so no path by way of radicals, or of the solid's own electrons and holes, was searched.", "structures_and_vibrations": "B3LYP-D4 in PySCF, in a C-PCM continuum of water with SMD's radii (but at least 2 Å for metals), then converged the lowest candidates, followed each saddle downhill to both its ends by relaxations in short steps, and gave the vibrations, by differences of its forces. Its basis is def2-SVP on H to F, and def2-TZVP on heavier atoms without the main groups' f functions, with diffuse functions on N, chalcogens and halogens. Every structure, vibration and energy here is from DFT or beyond. ", "energies": "Final energies are single points by PySCF, in the def2-TZVPD basis with density fitting, in SMD's continuum of water at 25 °C, with SMD18's radii for Br and I and at least 2 Å for each metal. Elements past Kr have def2's scalar-relativistic core potentials, and there is no other relativity, no spin–orbit coupling and no counterpoise correction. The second continuum is C-PCM, with 1.2 times the van der Waals radii (1.32 Å for H, and at least 2.4 Å for metals) and no surface tensions. The values in a vacuum are on the same structures. There most ions with two or more negative charges don't bind their last electrons, which only the basis holds in. CCSD(T) is a composite estimate of its basis limit in a vacuum, with ωB97M-V's solvation energy added: Hartree–Fock in quadruple zeta, MP2's correlation extrapolated from triple and quadruple zeta (both by PySCF), and Psi4's DLPNO-CCSD(T) less its local MP2 in triple zeta, with its normal cut-offs, but for a tight one on pairs and looser ones on triples. The bases are jun-cc-pV(n+d)Z for H, B to F and Al to Cl, cc-pwCVnZ for the d block, and aug-cc-pwCVnZ less its highest diffuse shell for the heavier p block, with core potentials from Cu on. The d block's outer cores and the heavier p block's d shells are correlated, and other cores are frozen. On 14 small reactions of ours, the local approximation was 0.014 eV (0.6% of their mean size) from canonical CCSD(T) on average, and at most 0.04 eV (3%), and bound every complex a little too weakly.", "charges_and_bond_orders": "Charges, Wiberg's bond orders (both in intrinsic atomic orbitals) and frontier levels are ωB97M-V's in SMD. Atoms are numbered by their lines in that point's own structure, and angles are in degrees.", "free_energies": "A free energy adds to each method's energy the zero-point and thermal terms of a rigid rotor and harmonic oscillator, with Grimme's free-rotor entropy for soft modes, at 1 mol/L. Each state is the lowest arrangement that was found for it, with no symmetry number or entropy of conformers, so values are for one bond. Changes of conformer and of hydrogen bonds, the moves of protons away from an intermediate's centre or within the reactants' and products' complexes, and a metal's uptake of water are all taken to be fast.", "barriers_and_rates": "The barrier is the largest rise in free energy along the path, from the separate reactants, their complex, or any intermediate that is reached before that rise's top. B3LYP-D4, with estimated thermal terms, judges which minima off the path are so reached. But where such a minimum seemed deep enough to raise the barrier, and its way in lay within about 30 kJ/mol of that top, ωB97M-V at 25 °C settles it for all methods. Every method's barrier is along the path that is lowest by ωB97M-V, which needn't be its own lowest. Rates are Eyring's, with no tunnelling or recrossing. The continuum is that of pure water at 25 °C at every temperature, which is a rough stand-in for a hot or concentrated bath, and its own entropy is counted in the energy. Bringing molecules together costs a gas's entropy here, so a barrier from the separate reactants probably grows too fast with temperature, by roughly 15 kJ/mol in 100 K, and these rates give no reliable activation energy."}, "known_errors": "These calculations missed their check against measurements, in every method. On 31 measured rates of molecules in water, ωB97M-V's barriers are 13 kJ/mol (17%) off on average, which is over a hundredfold in rate. It orders 49 of 53 clearly different pairs of molecules' rates rightly, but its differences are about as far off as the measured ones are large. Against 19 etch rates of Si, Ge and their compounds, each taken as one site's barrier, it's 27 kJ/mol (30%) off, and orders only 16 of 21 clear pairs rightly, so it doesn't predict selectivities. Its 22 activation energies are 30 kJ/mol (51%) too low on average. No molecule tested an oxidation, fluoride's attack on Si, or any bond of Si or Ge but Si–O, and nothing tested HfO₂, ZrO₂, a low-k film or any III–V compound but AlN. For metals, ωB97M-V's barriers are 15 kJ/mol (29%) too low on average for eight exchanges on dissolved Al and Ga. Against nine etch rates of metals' oxides they are 44 (54%) too low, and order only 8 of 14 clear pairs rightly. Water's own path also runs in such a bath, so a barrier above water's doesn't mean that this etchant slows the step. In our own tests, three new searches in place of the one, with an earlier and less thorough way of following them up, moved 102 barriers by 4 kJ/mol (6%) on average, 13 of them by over 10, and by at most 26. Converging and vibrating the structures again in a triple-zeta basis on every atom moved 21 smaller cases' barriers by 1.2 kJ/mol (1.4%) on average, and by at most 4. The forces leave out the grid's response. Adding it, on a finer grid, moved 34 structures' free energies by 0.3 kJ/mol on average (0.4% of a typical barrier), and by at most 3.", "separate_reactants": {"about": "The zero of every level is the cluster alone at 1 mol/L, and the etchant together with its waters at 1 mol/L, each in the continuum. Its metal has taken up no more water there, so the other levels include any that it then binds.", "cluster": {"centre": "Hf6", "centre's_charge": 2.11, "centre's_neighbours": [{"atoms": "Hf6–O5", "group": "O(Si), which leaves", "length_ang": 1.948, "bond_order": 0.89, "charge": -0.94, "hydrogen_bonds_accepted": 0}, {"atoms": "Hf6–F7", "group": "F", "length_ang": 1.946, "bond_order": 0.76, "charge": -0.55, "hydrogen_bonds_accepted": 0, "angle_from_the_leaving_atom": 109}, {"atoms": "Hf6–F8", "group": "F", "length_ang": 1.944, "bond_order": 0.76, "charge": -0.55, "hydrogen_bonds_accepted": 0, "angle_from_the_leaving_atom": 108}, {"atoms": "Hf6–F9", "group": "F", "length_ang": 1.947, "bond_order": 0.75, "charge": -0.55, "hydrogen_bonds_accepted": 0, "angle_from_the_leaving_atom": 109}], "highest_filled_eV": -11.519, "lowest_empty_eV": 0.431}, "etchant_with_its_waters": {"molecules": "H₃O⁺ + 3 H₂O", "highest_filled_eV": -12.24, "imaginary_modes_counted_as_real_per_cm": ["30i"]}}, "mechanism": "hydrolysis, in which the metal's uptake of water isn't counted as a step of its own", "lowest_path_found": [{"point": "the reactants' complex", "molecules": "HfSiH₇O₆F₃ + H₃O⁺ + H₂O", "free_energy_at_25_C_kJ_per_mol": {"ωB97M-V": -58.2, "PBE0-D3(BJ)": -44.3, "r²SCAN-D4": -56.6, "LC-ωPBE-D3(BJ)": -49.0, "ωB97M-V in C-PCM": -83.6}, "energy_without_thermal_terms_by_ωB97M-V_kJ_per_mol": -134.9, "centre": "Hf6", "centre's_charge": 1.88, "centre's_neighbours": [{"atoms": "Hf6–O5", "group": "O(Si), which leaves", "length_ang": 2.0, "bond_order": 0.8, "charge": -0.93, "hydrogen_bonds_accepted": 0}, {"atoms": "Hf6–F7", "group": "F", "length_ang": 2.051, "bond_order": 0.54, "charge": -0.57, "hydrogen_bonds_accepted": 1, "angle_from_the_leaving_atom": 97}, {"atoms": "Hf6–F8", "group": "F", "length_ang": 1.982, "bond_order": 0.69, "charge": -0.58, "hydrogen_bonds_accepted": 0, "angle_from_the_leaving_atom": 101}, {"atoms": "Hf6–F9", "group": "F", "length_ang": 1.974, "bond_order": 0.71, "charge": -0.56, "hydrogen_bonds_accepted": 0, "angle_from_the_leaving_atom": 97}, {"atoms": "Hf6–O11", "group": "OH₂", "length_ang": 2.278, "bond_order": 0.34, "charge": -0.69, "hydrogen_bonds_accepted": 0, "angle_from_the_leaving_atom": 170}, {"atoms": "Hf6–O12", "group": "OH₂", "length_ang": 2.26, "bond_order": 0.36, "charge": -0.71, "hydrogen_bonds_accepted": 0, "angle_from_the_leaving_atom": 87}]}, {"point": "saddle 1", "what": "Between the two ends of its descents, Hf6–O5 breaks.", "unstable_mode_per_cm": "65i", "that_mode_mostly_changes": ["O5–Hf6"], "free_energy_at_25_C_kJ_per_mol": {"ωB97M-V": -48.0, "PBE0-D3(BJ)": -13.3, "r²SCAN-D4": -38.5, "LC-ωPBE-D3(BJ)": -29.5, "ωB97M-V in C-PCM": -85.8}, "energy_without_thermal_terms_by_ωB97M-V_kJ_per_mol": -129.1, "centre": "Hf6", "centre's_charge": 1.86, "centre's_neighbours": [{"atoms": "Hf6–O5", "group": "OH(Si), which leaves", "length_ang": 2.76, "bond_order": 0.13, "charge": -0.87, "hydrogen_bonds_accepted": 0}, {"atoms": "Hf6–F7", "group": "F", "length_ang": 2.012, "bond_order": 0.61, "charge": -0.57, "hydrogen_bonds_accepted": 1, "angle_from_the_leaving_atom": 69}, {"atoms": "Hf6–F8", "group": "F", "length_ang": 1.99, "bond_order": 0.66, "charge": -0.58, "hydrogen_bonds_accepted": 0, "angle_from_the_leaving_atom": 67}, {"atoms": "Hf6–F9", "group": "F", "length_ang": 1.974, "bond_order": 0.71, "charge": -0.56, "hydrogen_bonds_accepted": 0, "angle_from_the_leaving_atom": 140}, {"atoms": "Hf6–O10", "group": "OH₂", "length_ang": 2.287, "bond_order": 0.36, "charge": -0.68, "hydrogen_bonds_accepted": 0, "angle_from_the_leaving_atom": 65}, {"atoms": "Hf6–O11", "group": "OH₂", "length_ang": 2.307, "bond_order": 0.34, "charge": -0.68, "hydrogen_bonds_accepted": 0, "angle_from_the_leaving_atom": 128}, {"atoms": "Hf6–O12", "group": "OH₂", "length_ang": 2.258, "bond_order": 0.37, "charge": -0.69, "hydrogen_bonds_accepted": 0, "angle_from_the_leaving_atom": 72}, {"atoms": "Hf6–O13", "group": "OH₂", "length_ang": 2.33, "bond_order": 0.31, "charge": -0.69, "hydrogen_bonds_accepted": 0, "angle_from_the_leaving_atom": 136}]}, {"point": "the products' complex", "molecules": "HfH₆O₃F₃⁺ + SiH₄O₄ + H₂O", "free_energy_at_25_C_kJ_per_mol": {"ωB97M-V": -61.9, "PBE0-D3(BJ)": -48.0, "r²SCAN-D4": -58.3, "LC-ωPBE-D3(BJ)": -56.5, "ωB97M-V in C-PCM": -88.2}, "energy_without_thermal_terms_by_ωB97M-V_kJ_per_mol": -133.1, "centre": "Hf6", "centre's_charge": 1.93, "centre's_neighbours": [{"atoms": "Hf6–O5", "group": "OH(Si), which leaves", "length_ang": 4.307, "bond_order": 0, "charge": -0.87, "hydrogen_bonds_accepted": 1}, {"atoms": "Hf6–F7", "group": "F", "length_ang": 1.967, "bond_order": 0.73, "charge": -0.56, "hydrogen_bonds_accepted": 0}, {"atoms": "Hf6–F8", "group": "F", "length_ang": 1.966, "bond_order": 0.73, "charge": -0.56, "hydrogen_bonds_accepted": 0}, {"atoms": "Hf6–F9", "group": "F", "length_ang": 1.965, "bond_order": 0.73, "charge": -0.56, "hydrogen_bonds_accepted": 0}, {"atoms": "Hf6–O11", "group": "OH₂", "length_ang": 2.217, "bond_order": 0.4, "charge": -0.7, "hydrogen_bonds_accepted": 0}, {"atoms": "Hf6–O12", "group": "OH₂", "length_ang": 2.212, "bond_order": 0.4, "charge": -0.7, "hydrogen_bonds_accepted": 0}, {"atoms": "Hf6–O13", "group": "OH₂", "length_ang": 2.204, "bond_order": 0.41, "charge": -0.7, "hydrogen_bonds_accepted": 0}]}], "barrier": {"at_25_C_kJ_per_mol": {"ωB97M-V": 10.2, "PBE0-D3(BJ)": 31.0, "r²SCAN-D4": 18.1, "LC-ωPBE-D3(BJ)": 19.5, "ωB97M-V in C-PCM": 0.0}, "range_over_the_methods_kJ_per_mol": 31.0, "that_range_as_percent_of_ωB97M-V's_barrier": 304, "by_ωB97M-V_it_runs": "from the reactants' complex to saddle 1", "its_parts_by_ωB97M-V_kJ_per_mol": {"energy_in_a_vacuum": -20.8, "the_continuum": 26.6, "zero_point_energy": 1.1, "thermal_enthalpy": -1.2, "minus_T_times_entropy": 4.5}, "the_same_rise_by_the_structures'_B3LYP-D4_kJ_per_mol": 47.5}, "rates": [{"celsius": 25, "barrier_by_ωB97M-V_kJ_per_mol": 10.2, "log10_of_the_rate_per_second_with_1_mol_per_L_of_etchant": {"ωB97M-V": 11.0, "PBE0-D3(BJ)": 7.4, "r²SCAN-D4": 9.6, "LC-ωPBE-D3(BJ)": 9.4, "ωB97M-V in C-PCM": 12.8}}, {"celsius": 80, "barrier_by_ωB97M-V_kJ_per_mol": 10.7, "log10_of_the_rate_per_second_with_1_mol_per_L_of_etchant": {"ωB97M-V": 11.3, "PBE0-D3(BJ)": 8.2, "r²SCAN-D4": 10.1, "LC-ωPBE-D3(BJ)": 9.9, "ωB97M-V in C-PCM": 12.9}}, {"celsius": 160, "barrier_by_ωB97M-V_kJ_per_mol": 11.4, "log10_of_the_rate_per_second_with_1_mol_per_L_of_etchant": {"ωB97M-V": 11.6, "PBE0-D3(BJ)": 9.1, "r²SCAN-D4": 10.6, "LC-ωPBE-D3(BJ)": 10.5, "ωB97M-V in C-PCM": 13.0}}], "net_reaction": {"about": "That bond's reaction with the neutral reagent, between separate molecules in the continuum with no explicit water, each at 1 mol/L but for water, which is pure. Against eight measured equilibria, ωB97M-V's net reactions are 28 kJ/mol (109%) too favourable for the four in which HF replaces a borate's OH, and 6 (47%) off on average for the rest.", "smiles": "O + O[Si](O)(O)[O][Hf]([F])([F])[F] >> O[Si](O)(O)O + [OH][Hf]([F])([F])[F]", "free_energy_at_25_C_kJ_per_mol": {"ωB97M-V": 4.8, "PBE0-D3(BJ)": 5.1, "r²SCAN-D4": 2.8, "LC-ωPBE-D3(BJ)": 6.4, "CCSD(T)": 7.8, "ωB97M-V in C-PCM": 3.8}, "energy_without_thermal_terms_by_ωB97M-V_kJ_per_mol": 31.2}, "starts_in_the_search": 11936, "doubts": ["Some of these results are doubtful; see the notes after them."], "series": ["MF₃–OSi(OH)₃, in which what changes is the element M", "HfF₃–OSi(OH)₃ with each etchant"], "structures_ang": {"the separate cluster": ["O -1.074 1.749 0.875", "Si 0.309 0.904 0.646", "O 1.384 1.910 -0.067", "O 1.001 0.408 2.047", "O -0.088 -0.357 -0.285", "Hf -0.691 -1.782 -1.468", "F -2.541 -2.209 -1.040", "F -0.577 -1.147 -3.302", "F 0.456 -3.336 -1.223", "H -1.050 2.538 1.436", "H 2.301 1.616 -0.176", "H 0.572 -0.295 2.557"], "the reactants' complex": ["O -1.763 -3.215 0.918", "Si -0.762 -1.928 0.915", "O 0.839 -2.360 0.938", "O -0.998 -1.132 2.336", "O -0.923 -0.975 -0.366", "Hf -0.639 0.418 -1.772", "F 1.407 0.492 -1.656", "F -2.500 1.011 -2.112", "F -0.564 -0.799 -3.325", "O 2.348 -0.234 0.598", "O -0.190 2.238 -3.066", "O -0.590 1.943 -0.106", "O 0.715 1.095 2.103", "H -1.890 -3.724 0.103", "H 1.151 -2.994 1.604", "H -1.901 -0.901 2.604", "H 1.848 0.373 1.249", "H 1.907 -1.138 0.713", "H 0.970 1.657 2.852", "H 0.698 2.460 -3.391", "H -0.829 2.625 -3.687", "H -0.107 1.732 0.738", "H -0.415 2.875 -0.316", "H 0.109 0.402 2.451", "H 2.080 0.078 -0.326"], "saddle 1": ["O -1.022 -0.532 -2.904", "Si -1.351 0.832 -2.083", "O -0.091 1.883 -2.004", "O -2.605 1.605 -2.762", "O -1.586 0.407 -0.508", "Hf 0.370 -0.720 1.080", "F 0.628 -1.214 -0.853", "F -1.028 0.246 2.116", "F 0.693 -2.336 2.167", "O -1.422 -2.072 0.641", "O 1.431 0.232 2.893", "O 1.174 1.237 0.293", "O 2.669 -1.069 0.933", "H -0.374 -1.101 -2.442", "H 0.331 2.230 -2.805", "H -3.412 1.119 -2.993", "H -2.094 -1.595 0.120", "H -2.024 1.018 0.106", "H 2.953 -1.995 1.014", "H 1.058 1.052 3.257", "H 2.394 0.355 2.845", "H 1.254 1.987 0.904", "H 0.832 1.594 -0.567", "H 3.108 -0.720 0.139", "H -1.884 -2.441 1.413"], "the products' complex": ["O 0.036 1.996 0.725", "Si 0.543 1.145 2.040", "O 2.060 0.600 1.906", "O 0.557 2.022 3.411", "O -0.590 -0.052 2.054", "Hf -1.453 -0.786 -2.101", "F -3.413 -0.945 -2.052", "F -1.118 -2.631 -2.692", "F -1.363 0.088 -3.859", "O 2.386 -1.141 -0.149", "O -1.085 -1.602 -0.072", "O -1.774 1.087 -0.968", "O 0.675 -0.229 -1.952", "H 0.578 2.724 0.382", "H 2.252 -0.043 1.178", "H -0.237 2.510 3.677", "H 2.154 -2.045 0.124", "H -0.656 -0.618 2.840", "H 1.134 0.377 -2.553", "H -0.914 -1.028 0.725", "H -0.657 -2.459 0.081", "H -2.649 1.341 -0.634", "H -1.089 1.463 -0.345", "H 1.331 -0.571 -1.276", "H 3.293 -1.203 -0.492"]}, "notes_on_the_results": {"doubts": ["The structures' own method gives a barrier 37 kJ/mol higher, so ωB97M-V's own saddle may lie elsewhere."]}, "run_times": ["search by a learned potential (OrbMol-v2) plus a model of solvation (25 atoms): 509 s on 32 vCPUs (AMD EPYC).", "convergence of saddles, with the descents to their ends, by B3LYP-D4 in C-PCM water, in PySCF, 2 runs (25 atoms): 553 to 803 s each on 8 vCPUs (AMD EPYC).", "relaxation of the lowest candidates by B3LYP-D4 in C-PCM water, in PySCF, 4 runs (12 to 25 atoms): 119 to 825 s each on 8 vCPUs (AMD EPYC, Intel Xeon).", "search by a learned potential (OrbMol-v2) plus a model of solvation, 5 runs (12 to 25 atoms): 99 to 1,100 s each on 16 vCPUs (AMD EPYC, Intel Xeon).", "vibrations by B3LYP-D4 in C-PCM water, in PySCF, 5 runs (12 to 25 atoms): 134 to 1,494 s each on 16 vCPUs (AMD EPYC, Intel Xeon).", "def2-TZVPD single points in PySCF, in four functionals in SMD water, and in ωB97M-V also in C-PCM and a vacuum, 5 runs (25 atoms): 520 to 618 s each on 8 vCPUs (AMD EPYC, Intel Xeon).", "relaxation of the lowest candidates by B3LYP-D4 in C-PCM water, in PySCF, 4 runs (3 to 13 atoms): 17 to 107 s each on 4 vCPUs (AMD EPYC, Intel Xeon).", "vibrations by B3LYP-D4 in C-PCM water, in PySCF, 4 runs (3 to 13 atoms): 7 to 149 s each on 4 vCPUs (AMD EPYC, Intel Xeon).", "search by a learned potential (OrbMol-v2) plus a model of solvation, 3 runs (3 to 9 atoms): 10 to 208 s each on 4 vCPUs (AMD EPYC).", "def2-TZVPD single points in PySCF, in four functionals in SMD water, and in ωB97M-V also in C-PCM and a vacuum, 5 runs (3 to 13 atoms): 18 to 401 s each on 4 vCPUs (AMD EPYC, Intel Xeon)."]}